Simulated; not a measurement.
{"formula": "AgMg2AlSe4", "space_group": "I-42m", "property": "doping limits", "method": {"name": "r²SCAN+rVV10 supercells of the charged native defects, at one k-point, corrected for their size, and set against HSE06's band edges", "program": "VASP 6.6.1, with our DFT code for the band edges and the permittivity, and pydefect 0.10.1 for the correction", "known_error": "Where two crystals' limits differed by 0.75 eV or more, the one with the lower value had reached the higher measured carrier density in 26 of 26 p-type pairs, mostly against three oxides, and 36 of 47 n-type ones, and in wide gaps the limits can be too hopeful by 0.7 eV or more."}, "notes": ["The limits are from vacancies of Ag, Mg, Al and Se; interstitial Ag, Mg, Al and Se; the antisites Se on Ag, Se on Mg, Se on Al, Ag on Se, Mg on Se, Mg on Ag, Al on Se, Al on Ag, Al on Mg, Ag on Mg, Ag on Al and Mg on Al. Net charges are in brackets, with any spin. With its electrons paired, each is taken at its usual charges, or, if it has none, at growing charges of both signs, up to one that is too great for it, and beyond 4 only as far as its ions' full charges lead. Unpaired electrons are tried where one of those states has a level for them. A listed state needn't be the defect's stable one anywhere in the gap, and at a high charge may include carriers that the host traps beside it. The supercell has 48 atoms, and its images lie 11.0 Å apart. There, at one mean-value k-point, away from Γ, VASP relaxed 84 defect structures with PBEsol, and then, with r²SCAN+rVV10, each defect's best at each charge that it held. A relaxation stops, often at its first step in the second functional, once it is predicted to gain under 4 meV more in the first or 8 meV in the second, and that gain is counted. One that runs out of steps may have up to 50 meV left. The size correction (after Kumagai and Oba) uses a static permittivity of 7.2 to 7.4 by axis.", "A limit is the Fermi level at which the first of these native defects costs nothing, and says nothing of whether a dopant dissolves or is shallow.", "The remaining notes are on the crystal's structure and ground state.", "r²SCAN+rVV10 puts Cu's and Ag's filled d levels too high, so such a compound's gap is typically 0.6 to 1.1 eV too narrow, and can close."], "values": {"host_band_gap_eV": 2.91, "p_type_limit_above_valence_band_eV": 0.73, "n_type_limit_below_conduction_band_eV": 0.9, "growth_for_these_limits": "the best for each doping"}, "structure": {"cell": {"a": 5.972, "c": 11.287}, "sites": [["Ag", "2a", 0, 0, 0], ["Mg", "4d", 0, 0.5, 0.25], ["Al", "2b", 0, 0, 0.5], ["Se", "8i", 0.2305, 0.2305, 0.3775]], "relaxed_in": "r²SCAN+rVV10", "starting_structure": "a calculated one from the Alexandria database"}, "ground_state": {"method": "r²SCAN+rVV10", "program": "our DFT code", "energy_above_hull_meV_per_atom": 10, "magnetic_order": "none"}, "notes_on_the_results": {"notes": ["Aligned by the mean electrostatic potential, HSE06's valence-band top lies 0.43 eV below r²SCAN+rVV10's, and its conduction-band bottom 0.12 eV above r²SCAN+rVV10's, whose gap is 2.35 eV with the supercell's settings. The chemical potentials are bounded by the crystal's competing phases, calculated in our DFT code with r²SCAN+rVV10 at 0 K. Any lower form of its own formula is ignored. These energies put the crystal 10 meV per atom above its competing phases of other formulas, which is within the functional's error, so it is taken as level with them, which narrows the chemical potentials' range or fixes them.", "p-type limit: 0.73 eV, counted from the valence-band top into the gap. With the Fermi level there, Al on Mg (+) and Mg on Ag (+) cost nothing. This is with chemical potentials, counted from the elements at 0 K, of −0.15 eV for Ag, −2.88 eV for Mg, −2.56 eV for Al and −0.07 eV for Se, in equilibrium with solid MgSe from the Materials Project, solid AgAlSe₂ from the Materials Project, solid Ag₂Se from the Materials Project and solid MgSe₂ from the Materials Project.", "In that growth, with the Fermi level at the valence-band top, the formation energies, in the order in which the donors would pin it, are −0.73 eV for Al on Mg (+), −0.72 eV for Mg on Ag (+), −0.47 eV for Al on Ag (2+), −0.01 eV for interstitial Ag (+), 0.28 eV for interstitial Mg (2+), 1.01 eV for interstitial Al (3+), 0.89 eV for Se on Mg (2+), 1.35 eV for Se on Ag (3+), 0.66 eV for Se on Ag (+), 1.40 eV for the Se vacancy (2+), 2.40 eV for Ag on Se (3+), 1.04 eV for Se on Mg (+, spin 1/2), 1.04 eV for Se on Al (+), 2.20 eV for interstitial Al (2+, spin 1/2), 3.51 eV for Mg on Se (3+, spin 1/2), 2.64 eV for Ag on Se (2+, spin 1/2), 3.97 eV for Al on Se (3+), 1.63 eV for Al on Ag (+, spin 1/2), 3.82 eV for Mg on Se (2+), 2.48 eV for Ag on Se (+), 4.95 eV for Al on Se (2+, spin 1/2), 3.18 eV for interstitial Mg (+, spin 1/2), 3.21 eV for the Se vacancy (+, spin 1/2), 5.59 eV for Mg on Se (+, spin 1/2) and 6.29 eV for Al on Se (+). Where a defect costs more at a greater charge, by these energies it never takes that charge with the Fermi level in the gap. For Mg on Se (4+) and Al on Se (5+) there is only a rough estimate from PBEsol, by which each would pin the Fermi level later. Al on Mg (+) has 4 Se at 2.42 Å, where Mg had 4 Se at 2.56 Å.", "n-type limit: 0.90 eV, counted from the conduction-band bottom into the gap. With the Fermi level there, the Ag vacancy (−) and Ag on Mg (−) cost nothing. This is with chemical potentials, counted from the elements at 0 K, of 0.00 eV for Ag, −2.44 eV for Mg, −1.83 eV for Al and −0.51 eV for Se, in equilibrium with elemental Ag, solid MgSe from the Materials Project and solid AgAlSe₂ from the Materials Project.", "In that growth, with the Fermi level at the conduction-band bottom, the formation energies, in the order in which the acceptors would pin it, are −0.90 eV for the Ag vacancy (−), −0.90 eV for Ag on Mg (−), −0.71 eV for Mg on Al (−), −1.09 eV for the Mg vacancy (2−), −0.50 eV for Ag on Al (2−), 0.12 eV for the Al vacancy (3−), 0.51 eV for Se on Mg (2−), 0.76 eV for the Al vacancy (2−, spin 1/2), 0.47 eV for the Mg vacancy (−, spin 1/2), 0.55 eV for Ag on Al (−, spin 1/2), 1.29 eV for interstitial Se (2−), 1.65 eV for Se on Mg (−, spin 1/2), 3.43 eV for the Se vacancy (2−), 5.66 eV for Ag on Se (3−), 1.93 eV for interstitial Se (−, spin 1/2), 4.52 eV for Ag on Se (2−, spin 1/2), 6.84 eV for Al on Se (3−), 10.76 eV for Mg on Se (4−), 2.77 eV for the Se vacancy (−, spin 1/2), 5.92 eV for Al on Se (2−, spin 1/2), 8.89 eV for Mg on Se (3−, spin 1/2), 3.39 eV for Ag on Se (−), 7.43 eV for Mg on Se (2−, spin 1), 6.05 eV for Al on Se (−) and 6.73 eV for Mg on Se (−, spin 1/2). Where a defect costs more at a greater charge, by these energies it never takes that charge with the Fermi level in the gap. For Se on Mg (4−), a lower form of Mg on Se (2−, spin 1) and a lower form of Mg on Se (4−) there is only a rough estimate from PBEsol, by which each would pin the Fermi level later. Around the Ag vacancy (−), its 4 nearest Se (at first 2.66 Å away) move about 0.15 Å inwards.", "HSE06 often falls short in a gap this wide. DD-RSH-CAM, a hybrid whose exact exchange follows the crystal's screening in r²SCAN, puts the band edges 3.7 eV apart, by our DFT code and without spin–orbit coupling. With its edges in place of HSE06's, the same defects would give a p-type limit of 1.18 eV and an n-type limit of 1.23 eV. In our tests on four oxides and nitrides, published n-type limits lay within about 0.2 eV of DD-RSH-CAM's, and three p-type ones between the two hybrids'.", "Se on Ag (2+), Se on Mg (4+), Se on Mg (3+), Se on Al (3+) and Se on Al (2+) are left out, since each doesn't hold that charge here, and takes electrons from the valence band or from distant atoms. Whether a defect holds a charge was tested only in PBEsol or r²SCAN, so a state that is left out might be held with the Fermi level between r²SCAN's band edge and HSE06's. A hole or an electron in a wide orbital that is made of a band's own states is taken to move with that band's edge from r²SCAN to HSE06. The formation energies above include that change, which is 0.12 eV for interstitial Mg (+, spin 1/2), 0.24 eV for Mg on Se (4−) and 0.24 eV for Mg on Se (3−, spin 1/2)."]}, "run_times": {"this_property": ["Our DFT code, r²SCAN single point, 2 runs (8 atoms): 6 s (75 k-points) and 15 s (200 k-points) on 4 vCPUs (Intel Xeon).", "Our DFT code, r²SCAN single point with band energies, 3 runs (8 atoms): from 6 s (75 k-points, bands at 10 k-points) to 13 s (75 k-points, bands at 50 k-points) on 4 vCPUs (Intel Xeon), summing to 28 s.", "Our DFT code, HSE06 single point with band energies (8 atoms, 75 k-points, bands at 1 k-point): 47 s on 16 vCPUs (AMD EPYC).", "Our DFT code, r²SCAN DFPT Γ-point phonons, permittivity and Born charges with their ground state (8 atoms, 75 k-points, further k-points of its own for the field's response): 67 s on 4 vCPUs (Intel Xeon 6975P-C).", "pydefect, finite-size charge corrections, 136 runs: 2 to 3 s each on 4 vCPUs, summing to 4.7 min.", "Our DFT code, r²SCAN DFPT permittivity and Born charges with their ground state (8 atoms, 75 k-points, further k-points of its own for the field's response): 30 s on 4 vCPUs (Intel Xeon Platinum 8488C).", "Our DFT code, RPA@r²SCAN dielectric matrix at one q-point with its ground state (8 atoms, 4 k-points, 840 empty bands, 150 eV screening cutoff): 21 s on 16 vCPUs (AMD EPYC).", "Our DFT code, DD-RSH-CAM single point (8 atoms, 75 k-points): 43 s on 16 vCPUs (AMD EPYC).", "Our DFT code, DD-RSH-CAM's screened stand-in single point with band energies (8 atoms, 75 k-points, bands at 1 k-point): 55 s on 16 vCPUs (AMD EPYC).", "Its runs, timed or not, include those on the perfect crystal, and any on an element, but not those behind its hull of competing phases."]}}